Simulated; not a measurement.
{"material": "amorphous Si₂₁S₅₈Se₂₁", "nominal_atomic_percent": {"S": 58.0, "Se": 21.0, "Si": 21.0}, "how_its_cells_were_made": "A learned potential (a NEP) cooled 6 melts of about 100 atoms (starting temperature 1200 K) at 0.7 K/ps, under 0.3 GPa, and another, PET-MAD, annealed them. VASP, in r²SCAN+rVV10 without spin, then relaxed each glass's atoms and volume at 0 K. The melts were cooled under a load, which was chosen to bring six trial glasses near their measured densities. So fast a quench leaves more disorder than a real glass has, and the composition may really crystallise or unmix.", "cell": "Number 3 of 6. One cell's values scatter about the glass's.", "atoms_in_the_cell": {"S": 58, "Se": 21, "Si": 21}, "structure": {"method": "A learned potential's quench, last relaxed in r²SCAN+rVV10 by our DFT code.", "cubic_cell_side_angstrom": 14.055, "positions_angstrom": {"S": [[12.04, 2.3, 12.08], [10.64, 9.52, 12.14], [3.92, 13.9, 2.76], [6.61, 8.93, 2.73], [7.17, 12.5, 2.27], [4.47, 3.06, 4.06], [4.11, 3.29, 0.8], [6.07, 7.56, 10.28], [12.81, 5.55, 6.04], [7.21, 1.77, 1.98], [0.96, 9.61, 10.13], [7.3, 4.86, 3.68], [13.46, 5.38, 10.92], [5.47, 6.33, 8.83], [8.67, 12.73, 12.34], [1.27, 7.91, 5.98], [3.79, 11.85, 10.23], [2.58, 8.04, 13.83], [2.28, 1.4, 7.3], [13.46, 2.96, 3.66], [12.72, 12.46, 7.42], [3.37, 9.17, 12.28], [9.7, 6.66, 4.55], [2.0, 5.41, 4.05], [1.91, 11.55, 7.32], [7.12, 1.67, 5.36], [4.81, 7.35, 5.39], [2.05, 4.26, 9.17], [5.05, 3.5, 7.47], [10.02, 10.51, 1.11], [10.45, 4.21, 1.97], [0.35, 13.9, 4.56], [13.38, 4.52, 0.23], [13.09, 7.04, 3.19], [5.55, 6.42, 0.46], [2.43, 12.07, 0.14], [10.65, 13.08, 12.78], [10.18, 3.09, 4.97], [13.27, 11.41, 13.78], [11.99, 8.98, 5.63], [0.58, 13.07, 10.23], [3.29, 10.01, 7.47], [10.36, 10.12, 8.33], [12.18, 6.2, 13.88], [9.02, 7.17, 0.39], [5.16, 10.96, 4.83], [6.7, 3.39, 12.91], [0.55, 8.1, 13.74], [8.08, 2.36, 9.93], [7.63, 8.31, 7.22], [3.74, 5.27, 11.91], [3.02, 8.73, 3.06], [10.16, 13.68, 5.69], [2.65, 8.45, 10.52], [1.34, 2.58, 12.27], [11.34, 0.0, 7.26], [0.85, 0.76, 1.25], [4.05, 1.98, 10.44]], "Se": [[0.85, 12.01, 3.47], [13.73, 9.64, 1.01], [11.47, 5.83, 11.86], [9.24, 2.73, 8.05], [11.22, 3.63, 8.88], [8.54, 12.68, 10.12], [11.95, 8.68, 7.83], [8.8, 10.62, 4.86], [11.41, 0.65, 2.33], [7.12, 0.44, 9.62], [12.39, 1.87, 9.94], [7.53, 6.24, 11.4], [7.05, 9.52, 13.04], [7.37, 6.19, 7.58], [4.01, 0.22, 6.53], [4.98, 10.97, 8.52], [12.77, 12.02, 9.56], [8.4, 12.43, 6.3], [4.28, 10.98, 0.77], [5.52, 0.08, 13.53], [8.57, 9.09, 9.1]], "Si": [[11.75, 7.0, 4.86], [5.1, 2.1, 5.87], [7.16, 7.26, 13.39], [6.55, 2.87, 3.68], [2.07, 13.19, 1.92], [11.38, 2.74, 3.22], [2.78, 3.56, 11.06], [13.6, 0.96, 2.93], [0.29, 6.41, 4.82], [3.39, 2.72, 8.55], [6.9, 10.86, 3.62], [11.19, 11.11, 13.46], [9.22, 9.18, 13.71], [9.42, 4.67, 3.77], [5.04, 4.61, 13.46], [5.25, 12.93, 1.41], [13.61, 3.74, 12.3], [2.82, 7.31, 4.65], [4.9, 8.99, 4.01], [5.86, 2.13, 0.37], [1.8, 11.49, 9.48]]}}, "density": {"method": "The volume that VASP's r²SCAN+rVV10 gave after the learned potential's quench.", "known_error": "It was about 4% under the measured density in 32 chalcogenide glasses and films.", "g_per_cm3": 2.46}, "thermal_conductivity": {"method": "Calculated by the harmonic theory of Allen and Feldman, in r²SCAN+rVV10 without spin, by our plane-wave PAW DFT code. That relaxed the cell's atoms again at its volume, to 0.003 eV/Å, and found its force constants by perturbation theory, at 300 eV and Γ. They were interpolated to 4×4×4 wavevectors, with the long-ranged forces of the Born charges. A mode's diffusivity sums its couplings to the others by the heat flux, and we gave that sum's delta function a Gaussian's standard deviation of 0.67 meV, which is four spacings of the lower half of the modes. The modes have Bose–Einstein statistics, and the structure is frozen at every temperature. Anharmonicity, the long free paths of sound waves, any electrons' heat and a film's interfaces are left out.", "known_error": "It usually reads low, and it failed its check on changes. For about 35 chalcogenide glasses and films at room temperature, it gave a median of about 0.75 of the measured value, and 0.6 to 1.15 for eight in ten. Most bulk selenides read about 0.7, as did Ge₂Sb₂Te₅, the best-measured film, while one laboratory's films and two Te-rich glasses mostly read high. It followed the changes among bulk Ge–Ga–Se glasses, but among like tellurides it did worse than assuming none. Other temperatures are unchecked, and many such glasses soften or crystallise below 600 K.", "at_300_k_w_per_m_k": 0.173, "along_x_y_and_z_at_300_k_w_per_m_k": [0.206, 0.162, 0.15], "by_temperature_w_per_m_k": {"100 K": 0.138, "150 K": 0.153, "200 K": 0.162, "250 K": 0.168, "300 K": 0.173, "400 K": 0.178, "500 K": 0.181, "600 K": 0.182}}, "dielectric_response": {"method": "Perturbation theory in r²SCAN+rVV10 by our DFT code, on one shifted k-point, with the ions' part from the harmonic modes at Γ. One soft mode can dominate that part in a cell.", "known_error": "These weren't checked against measurements, and defect levels in a quenched cell's gap can inflate them. In 99 chalcogenide cells the electronic constant was a median 6% above that of a method in VASP, and the static one 9%.", "electronic_dielectric_constant": 4.28, "static_dielectric_constant": 5.13, "mean_born_charges_e": {"S": -0.83, "Se": -0.12, "Si": 2.4}}, "run_times": ["r²SCAN+rVV10 relaxation, perturbation theory with a field and Allen–Feldman sums in our DFT code (100 atoms): 512 s on 16 vCPUs (AMD EPYC)."]}